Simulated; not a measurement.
{"formula": "Nd2Zr2O7", "space_group": "Fd-3m", "property": "the elastic constants, and the bulk, shear and Young's moduli, in HSE06+D3", "method": {"name": "small strains in HSE06, starting from the crystal as relaxed in HSE06+D3", "program": "dft", "run_in": "HSE06+D3", "as_run": ["The DFT code strained the relaxed crystal in HSE06+D3. Its stresses are corrected for a coarse k-mesh by runs of r²SCAN+rVV10."], "in_general": "The crystal is relaxed in HSE06, with D3 dispersion if its ground state is in HSE06+D3 or has layers, chains or molecules, and strained slightly along each independent direction, in its magnetic order. Each cell's atoms are relaxed on a coarse k-mesh, and r²SCAN's change of stress on a fine one corrects for that, except in magnetic, correlated or nearly gapless insulators. The moduli are Hill's means at 0 K. The DFT code relaxes the crystal and each strained cell's atoms, and gives the stresses. Our own scripts combine them and fit the constants.", "caveats": ["Our PAW files hold the 4f electrons of Nd in the core, as those of a trivalent ion, so its 4f moments and levels are left out unless a method treats that shell by name."]}, "notes": ["The DFT code strained the relaxed crystal in HSE06+D3. Its stresses are corrected for a coarse k-mesh by runs of r²SCAN+rVV10."], "values": {"bulk_modulus_in_HSE06+D3_in_GPa": 184, "shear_modulus_in_HSE06+D3_in_GPa": 99, "Young's_modulus_in_HSE06+D3_in_GPa": 253}, "structure": {"origin_choice": 2, "cell": {"a": 10.608}, "sites": [["Nd", "16c", 0, 0, 0], ["Zr", "16d", 0.5, 0.5, 0.5], ["O", "8a", 0.125, 0.125, 0.125], ["O", "48f", 0.4154, 0.125, 0.125]], "relaxed_in": "HSE06+D3", "starting_structure": "a measured one from the Crystallography Open Database"}, "notes_on_the_results": {"notes": ["Elastic constants in GPa (atoms relaxed under strains of about 1%): C₁₁ = 313, C₁₂ = 120, C₄₄ = 101.", "A polycrystal, by Hill's mean: bulk modulus 184 GPa, shear modulus 99.3 GPa, Young's modulus 253 GPa, Poisson's ratio 0.27.", "Held at HSE06+D3's lattice and not its own, and with its atoms relaxed, r²SCAN+rVV10 gives a bulk modulus of 196 GPa and a shear modulus of 98.0 GPa."]}, "run_times": {"this_calculation": ["r²SCAN+rVV10 relaxation in a fixed cell for the elastic constants, 3 runs (22 atoms, 4×4×4 k-mesh, 3 steps): 6 to 9 s each on 16 vCPUs (AMD EPYC), summing to 23 s.", "HSE06+D3 relaxation in a fixed cell for the elastic constants, 2 runs (22 atoms, 2×2×2 k-mesh, 5 steps): 1.7 to 2.1 min each on 16 vCPUs (AMD EPYC).", "r²SCAN+rVV10 single point for the elastic constants, 4 runs (22 atoms): from 9 s (2×2×2 k-mesh) to 17 s (4×4×4 k-mesh) on 4 vCPUs (AMD EPYC), summing to 51 s.", "Together these used 71 vCPU-minutes."]}}